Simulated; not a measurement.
{"formula": "SiO2", "space_group": "P3_221", "property": "vacancy", "of": {"defect": "O vacancy", "charge": 0}, "method": {"name": "r²SCAN supercell, relaxed in a fixed cell", "program": "dft", "known_error": "In 25 pure metals the vacancy's energy was 0.3 eV from the measured one on average and up to 1.1 eV off, and O's in twelve oxides 0.8 eV and up to 1.9; no alloy or metallic compound was checked, and of magnetic compounds only two oxides, whose O vacancies were 0.3 and 0.9 eV too high."}, "notes": ["It is in a supercell of 81 atoms that repeats every 10.1 Å.", "In the compound the chemical potential of O is at most its element's, and wherever it is lower, the vacancy costs less by as much.", "Only the neutral defect was calculated, though in a crystal with a gap a charged one may cost less.", "The remaining notes are on the crystal's structure and ground state.", "The gap in r²SCAN is typically 20 to 30% too narrow, by our tests."], "structure": {"cell": {"a": 4.922, "c": 5.417}, "sites": [["Si", "3a", 0.4692, 0, "2/3"], ["O", "6c", 0.1446, 0.7313, 0.5485]], "relaxed_in": "r²SCAN", "starting_structure": "a measured one from the Crystallography Open Database"}, "values": {"formation_energy_with_its_atom_put_in_its_element_eV": 5.6, "the_same_with_no_atom_moved_eV": 6.76, "element_as": "O₂ molecules", "change_of_net_moment_muB": 0.0}, "ground_state": {"method": "r²SCAN", "program": "dft", "energy_above_hull_meV_per_atom": 0, "magnetic_order": "none"}, "notes_on_the_results": {"notes": ["Relaxing moves the nearest atoms: 2 Si by 0.25 to 0.36 Å inwards. The distances that shorten by 0.4 Å or more, to under 3.6 Å, are 1 Si–Si from 3.06 to 2.40 Å, 1 O–Si from 3.53 to 3.13 Å, 1 O–Si from 3.91 to 3.34 Å, 1 O–Si from 4.12 to 3.44 Å, 1 O–Si from 3.99 to 3.49 Å and 1 O–Si from 4.20 to 3.56 Å.", "The crystal's gap in r²SCAN is 6.60 eV, and the vacancy leaves 2.0 electrons in it, about 0.6 eV above the valence band.", "A learned potential (PET-OMat) gave DFT its first guess, and found no other low minimum by pushing the atoms around this vacancy. From the undistorted crystal, DFT reached the same energy."]}, "run_times": {"this_property": ["The learned potential PET-OMat, relaxations of a supercell with a vacancy (80 atoms, 1 defect position): 2.1 min on 16 vCPUs (AMD EPYC).", "r²SCAN relaxation in a fixed cell, 3 runs (2×2×2 k-mesh): from 96 s (80 atoms, 5 steps) to 2.9 min (80 atoms, 7 steps) on 16 vCPUs, summing to 6.2 min.", "r²SCAN single point, 6 runs (80 atoms): from 16 s (2×2×2 k-mesh) to 2.6 min (2×2×2 k-mesh, spin-polarised) on 16 vCPUs, summing to 8.2 min.", "r²SCAN single point, 2 runs (9 atoms): 2 s (72 k-points) and 3 s (243 k-points) on 4 vCPUs (AMD EPYC).", "Together these used 4.4 vCPU-hours.", "Its runs, timed or not, include those on the perfect crystal, but not any shared ones behind its element's energy."]}}